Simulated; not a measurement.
{"series": "added HX (5.5 per nm², or 7/9 for each (1×1) cell of the unreconstructed face), on a rearranged form of bare anatase TiO₂(001)", "what_changes": "the halogen X", "about": "These values are gathered from the members' own records, and the series may have further members that aren't given here. A pair of members is compared in the methods that have both. The methods disagree on it if two put it in opposite orders, each by more than any stated margin, and it's otherwise too close to tell if one is within that margin. Signs are counted likewise. A percentage is null where the mean size is within the margin. Agreement between methods doesn't show that they're right.", "quantities": [{"quantity": "the mean energy of HX(g) → HX(surface, split or whole), in eV", "methods_and_checks": ["r²SCAN+rVV10, on the lowest structures that a search on learned potentials and DFT's relaxations found. A mean or a change counts from the starting surface. RPBE, rev-vdW-DF2 and HSE06 are single points on the r²SCAN+rVV10 structures and lattice, and of those only rev-vdW-DF2 has dispersion. The cell keeps the untreated lattice, so a modified layer can be strained. Energies have no zero-point, thermal or spin–orbit terms, and none is a barrier. These values haven't been checked against measurements. The starting surface is a rearranged form, which a search with nothing added found below the surface as it was first made."], "members": [{"member": "F", "note": "Back bonds broken in the cell: 6. Added atoms that lie beneath a neighbour, other than H on N, O or a halogen: 0. Atoms other than H, N, O, S and halogens that lie over 1.2 Å from the starting places that they best match: 2 Ti (up to 2.6 Å). Still whole: 0 of the 7 HF. New bonds among the surface's own atoms: 7 Ti–O. These changes count from the rearranged start. Of the back bonds of the surface as it was first made it breaks fewer (5), so some may only undo that rearrangement. Formed, and still on the surface: 3 H₂O (3 bonded to an atom of the surface).", "r²SCAN+rVV10": -1.75, "RPBE": -0.94, "rev-vdW-DF2": -1.49, "HSE06": -1.43}, {"member": "Cl", "note": "Back bonds broken in the cell: 4. Added atoms that lie beneath a neighbour, other than H on N, O or a halogen: 0. Atoms other than H, N, O, S and halogens that lie over 1.2 Å from the starting places that they best match: 2 Ti (up to 2.5 Å). Still whole: 1 of the 7 HCl. New bonds among the surface's own atoms: 6 Ti–O. These changes count from the rearranged start. Of the back bonds of the surface as it was first made it breaks fewer (3), so some may only undo that rearrangement. Formed, and still on the surface: 3 H₂O (3 bonded to an atom of the surface).", "r²SCAN+rVV10": -1.42, "RPBE": -0.51, "rev-vdW-DF2": -1.19, "HSE06": -1.06}, {"member": "Br", "note": "Back bonds broken in the cell: 3. Added atoms that lie beneath a neighbour, other than H on N, O or a halogen: 0. Atoms other than H, N, O, S and halogens that lie over 1.2 Å from the starting places that they best match: 2 Ti (up to 2.6 Å). Still whole: 0 of the 7 HBr. New bonds among the surface's own atoms: 6 Ti–O. These changes count from the rearranged start. Of the back bonds of the surface as it was first made it breaks fewer (2), so some may only undo that rearrangement. Formed, and still on the surface: 2 H₂O (2 bonded to an atom of the surface).", "r²SCAN+rVV10": -1.46, "RPBE": -0.42, "rev-vdW-DF2": -1.2, "HSE06": -1.02}], "agreement": {"margin": 0.03, "all methods": {"on_each_member's_sign": {"agree": 3, "disagree": 0}, "on_each_pair's_order": {"agree": 2, "disagree": 1}}, "RPBE against r²SCAN+rVV10": {"on_each_member's_sign": {"agree": 3, "disagree": 0}, "on_each_pair's_order": {"agree": 2, "disagree": 1}, "mean_difference": 0.92, "mean_absolute_difference_as_percent_of_the_mean_size": 59.6, "mean_absolute_difference_in_changes_between_members_as_percent_of_their_mean_size": 69.7}, "rev-vdW-DF2 against r²SCAN+rVV10": {"on_each_member's_sign": {"agree": 3, "disagree": 0}, "on_each_pair's_order": {"agree": 2, "disagree": 0, "too_close_to_tell": 1}, "mean_difference": 0.25, "mean_absolute_difference_as_percent_of_the_mean_size": 16.2, "mean_absolute_difference_in_changes_between_members_as_percent_of_their_mean_size": 9.1}, "HSE06 against r²SCAN+rVV10": {"on_each_member's_sign": {"agree": 3, "disagree": 0}, "on_each_pair's_order": {"agree": 2, "disagree": 1}, "mean_difference": 0.373, "mean_absolute_difference_as_percent_of_the_mean_size": 24.2, "mean_absolute_difference_in_changes_between_members_as_percent_of_their_mean_size": 36.4}}}, {"quantity": "the rise of the vacuum level over the slab's inside, in eV", "methods_and_checks": ["r²SCAN+rVV10, on the lowest structures that a search on learned potentials and DFT's relaxations found. A mean or a change counts from the starting surface. RPBE, rev-vdW-DF2 and HSE06 are single points on the r²SCAN+rVV10 structures and lattice, and of those only rev-vdW-DF2 has dispersion. The cell keeps the untreated lattice, so a modified layer can be strained. Energies have no zero-point, thermal or spin–orbit terms, and none is a barrier. These values haven't been checked against measurements. The starting surface is a rearranged form, which a search with nothing added found below the surface as it was first made. A rebuilt layer's shift of levels depends on the structure that its search ended in, which all the methods share. In 76 such layers a second search moved it by a mean 22% (0.24 eV) in r²SCAN+rVV10, and by up to 2 eV, with a change of sign. It moved 78 plain overlayers' shifts by a mean 4%, and seven of those by 0.05 to 0.5 eV."], "members": [{"member": "F", "r²SCAN+rVV10": 0.11, "RPBE": 0.11, "rev-vdW-DF2": 0.08, "HSE06": 0.16}, {"member": "Cl", "r²SCAN+rVV10": 0.55, "RPBE": 0.58, "rev-vdW-DF2": 0.48, "HSE06": 0.55}, {"member": "Br", "r²SCAN+rVV10": 1.0, "RPBE": 0.97, "rev-vdW-DF2": 0.84, "HSE06": 1.05}], "agreement": {"margin": 0.03, "all methods": {"on_each_member's_sign": {"agree": 3, "disagree": 0}, "on_each_pair's_order": {"agree": 3, "disagree": 0}}, "RPBE against r²SCAN+rVV10": {"on_each_member's_sign": {"agree": 3, "disagree": 0}, "on_each_pair's_order": {"agree": 3, "disagree": 0}, "mean_difference": 0.0, "mean_absolute_difference_as_percent_of_the_mean_size": 3.6, "mean_absolute_difference_in_changes_between_members_as_percent_of_their_mean_size": 6.7}, "rev-vdW-DF2 against r²SCAN+rVV10": {"on_each_member's_sign": {"agree": 3, "disagree": 0}, "on_each_pair's_order": {"agree": 3, "disagree": 0}, "mean_difference": -0.0867, "mean_absolute_difference_as_percent_of_the_mean_size": 15.7, "mean_absolute_difference_in_changes_between_members_as_percent_of_their_mean_size": 14.6}, "HSE06 against r²SCAN+rVV10": {"on_each_member's_sign": {"agree": 3, "disagree": 0}, "on_each_pair's_order": {"agree": 3, "disagree": 0}, "mean_difference": 0.0333, "mean_absolute_difference_as_percent_of_the_mean_size": 6.0, "mean_absolute_difference_in_changes_between_members_as_percent_of_their_mean_size": 5.6}}}, {"quantity": "the energy to take off TiX₄(g), in eV", "methods_and_checks": ["r²SCAN+rVV10. Each value is one local removal from the lowest structure that a search found, with ligands from within 5 Å. What stays behind was only relaxed, so a value is an upper bound, and can jump by several eV between members with the atom that was within reach and how well its hole heals. All the methods share those structures, so their agreement doesn't make such a jump a trend in etching. None has been checked against a measurement. RPBE, rev-vdW-DF2 and HSE06 are single points on the r²SCAN+rVV10 structures and lattice, and of those only rev-vdW-DF2 has dispersion. The cell keeps the untreated lattice, so a modified layer can be strained. Energies have no zero-point, thermal or spin–orbit terms, and none is a barrier."], "members": [{"member": "F", "note": "Bonds cut: 3 Ti–O and 3 Ti–F. It had 3 of its 4 ligands, and took 1 from other atoms. With the rest in its lowest known form it would be 3.29 eV in r²SCAN+rVV10.", "r²SCAN+rVV10": 4.25, "RPBE": 1.83, "rev-vdW-DF2": 3.43, "HSE06": 3.32}, {"member": "Cl", "note": "Bonds cut: 5 Ti–O, 1 Cl–H and 3 Ti–Cl. It had 1 of its 4 ligands, and took 3 from other atoms.", "r²SCAN+rVV10": 3.59, "RPBE": 0.67, "rev-vdW-DF2": 2.92, "HSE06": 2.26}, {"member": "Br", "note": "Bonds cut: 5 Ti–O and 3 Ti–Br. It had 1 of its 4 ligands, and took 3 from other atoms. With the rest in its lowest known form it would be 3.42 eV in r²SCAN+rVV10.", "r²SCAN+rVV10": 3.83, "RPBE": 0.12, "rev-vdW-DF2": 3.09, "HSE06": 2.03}], "agreement": {"margin": 0.03, "all methods": {"on_each_member's_sign": {"agree": 3, "disagree": 0}, "on_each_pair's_order": {"agree": 2, "disagree": 1}}, "RPBE against r²SCAN+rVV10": {"on_each_member's_sign": {"agree": 3, "disagree": 0}, "on_each_pair's_order": {"agree": 2, "disagree": 1}, "mean_difference": -3.02, "mean_absolute_difference_as_percent_of_the_mean_size": 77.5, "mean_absolute_difference_in_changes_between_members_as_percent_of_their_mean_size": 195.5}, "rev-vdW-DF2 against r²SCAN+rVV10": {"on_each_member's_sign": {"agree": 3, "disagree": 0}, "on_each_pair's_order": {"agree": 3, "disagree": 0}, "mean_difference": -0.743, "mean_absolute_difference_as_percent_of_the_mean_size": 19.1, "mean_absolute_difference_in_changes_between_members_as_percent_of_their_mean_size": 22.7}, "HSE06 against r²SCAN+rVV10": {"on_each_member's_sign": {"agree": 3, "disagree": 0}, "on_each_pair's_order": {"agree": 2, "disagree": 1}, "mean_difference": -1.35, "mean_absolute_difference_as_percent_of_the_mean_size": 34.8, "mean_absolute_difference_in_changes_between_members_as_percent_of_their_mean_size": 131.8}}}, {"quantity": "the energy to take off H₂O(g), in eV", "methods_and_checks": ["r²SCAN+rVV10. Each value is one local removal from the lowest structure that a search found, with ligands from within 5 Å. What stays behind was only relaxed, so a value is an upper bound, and can jump by several eV between members with the atom that was within reach and how well its hole heals. All the methods share those structures, so their agreement doesn't make such a jump a trend in etching. None has been checked against a measurement. RPBE, rev-vdW-DF2 and HSE06 are single points on the r²SCAN+rVV10 structures and lattice, and of those only rev-vdW-DF2 has dispersion. The cell keeps the untreated lattice, so a modified layer can be strained. Energies have no zero-point, thermal or spin–orbit terms, and none is a barrier."], "members": [{"member": "F", "note": "Bonds cut: 1 Ti–O. It had 2 of its 2 ligands already.", "r²SCAN+rVV10": 1.03, "RPBE": 0.34, "rev-vdW-DF2": 0.85, "HSE06": 0.75}, {"member": "Cl", "note": "Bonds cut: 1 Ti–O. It had 2 of its 2 ligands already.", "r²SCAN+rVV10": 1.06, "RPBE": 0.57, "rev-vdW-DF2": 0.94, "HSE06": 0.9}, {"member": "Br", "note": "Bonds cut: 1 Ti–O. It had 2 of its 2 ligands already.", "r²SCAN+rVV10": 1.19, "RPBE": 0.41, "rev-vdW-DF2": 1.01, "HSE06": 0.88}], "agreement": {"margin": 0.03, "all methods": {"on_each_member's_sign": {"agree": 3, "disagree": 0}, "on_each_pair's_order": {"agree": 1, "disagree": 1, "too_close_to_tell": 1}}, "RPBE against r²SCAN+rVV10": {"on_each_member's_sign": {"agree": 3, "disagree": 0}, "on_each_pair's_order": {"agree": 1, "disagree": 1, "too_close_to_tell": 1}, "mean_difference": -0.653, "mean_absolute_difference_as_percent_of_the_mean_size": 59.8, "mean_absolute_difference_in_changes_between_members_as_percent_of_their_mean_size": 181.3}, "rev-vdW-DF2 against r²SCAN+rVV10": {"on_each_member's_sign": {"agree": 3, "disagree": 0}, "on_each_pair's_order": {"agree": 2, "disagree": 0, "too_close_to_tell": 1}, "mean_difference": -0.16, "mean_absolute_difference_as_percent_of_the_mean_size": 14.6, "mean_absolute_difference_in_changes_between_members_as_percent_of_their_mean_size": 37.5}, "HSE06 against r²SCAN+rVV10": {"on_each_member's_sign": {"agree": 3, "disagree": 0}, "on_each_pair's_order": {"agree": 1, "disagree": 0, "too_close_to_tell": 2}, "mean_difference": -0.25, "mean_absolute_difference_as_percent_of_the_mean_size": 22.9, "mean_absolute_difference_in_changes_between_members_as_percent_of_their_mean_size": 93.7}}}]}